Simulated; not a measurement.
{"material": "amorphous Ge₄₂Sb₂₇Te₃₁", "nominal_atomic_percent": {"Ge": 42.0, "Sb": 27.0, "Te": 31.0}, "how_its_cells_were_made": "A learned potential (a NEP) cooled 6 melts of about 100 atoms (starting temperature 1200 K) at 0.7 K/ps, under 0.3 GPa, and another, PET-MAD, annealed them. VASP, in r²SCAN+rVV10 without spin, then relaxed each glass's atoms and volume at 0 K. The melts were cooled under a load, which was chosen to bring six trial glasses near their measured densities. So fast a quench leaves more disorder than a real glass has, and the composition may really crystallise or unmix.", "cell": "Number 1 of 6. One cell's values scatter about the glass's.", "atoms_in_the_cell": {"Ge": 41, "Sb": 26, "Te": 30}, "structure": {"method": "A learned potential's quench, last relaxed in r²SCAN+rVV10 by our DFT code.", "cubic_cell_side_angstrom": 14.168, "positions_angstrom": {"Ge": [[9.12, 2.52, 8.44], [10.58, 6.13, 10.49], [8.38, 3.5, 1.39], [12.07, 0.52, 3.34], [4.83, 0.12, 12.14], [11.2, 9.47, 8.42], [8.62, 9.62, 11.2], [12.9, 4.31, 12.78], [11.74, 12.92, 6.61], [2.44, 4.71, 3.49], [0.22, 6.67, 7.08], [6.64, 11.07, 11.02], [13.79, 6.73, 1.81], [1.43, 7.13, 3.82], [8.51, 7.39, 10.04], [9.21, 12.8, 6.53], [1.88, 9.5, 0.45], [7.86, 7.26, 7.6], [6.61, 12.2, 0.65], [7.17, 1.18, 4.82], [6.31, 11.19, 8.52], [1.21, 0.79, 13.88], [9.69, 7.0, 0.02], [7.0, 13.07, 12.51], [3.46, 11.22, 3.16], [8.81, 9.29, 13.62], [3.79, 13.86, 5.41], [2.21, 3.58, 1.23], [3.03, 13.21, 13.6], [8.52, 12.42, 2.16], [3.34, 9.54, 7.28], [4.27, 0.8, 9.77], [10.55, 5.11, 12.72], [2.82, 10.91, 12.76], [7.63, 12.9, 4.47], [4.04, 0.48, 3.04], [0.91, 10.51, 11.09], [4.36, 12.77, 1.45], [5.02, 9.76, 12.33], [12.95, 11.12, 7.78], [11.23, 6.81, 1.96]], "Sb": [[4.37, 3.92, 6.48], [0.68, 7.39, 13.55], [6.93, 6.11, 11.8], [8.77, 4.79, 4.89], [2.66, 3.69, 12.38], [4.39, 7.35, 11.26], [5.11, 4.79, 3.79], [12.91, 9.29, 12.24], [5.43, 1.24, 6.83], [12.78, 7.47, 9.88], [9.46, 0.13, 12.69], [6.06, 2.29, 2.64], [1.0, 10.86, 6.31], [7.56, 7.21, 3.81], [6.33, 9.56, 0.53], [10.88, 6.39, 6.17], [0.4, 5.4, 10.99], [8.77, 3.07, 12.84], [13.99, 2.96, 9.35], [10.69, 11.12, 10.51], [10.39, 10.67, 1.15], [6.24, 3.59, 10.51], [1.85, 13.5, 7.3], [0.91, 12.17, 3.75], [11.75, 12.11, 13.22], [10.23, 13.98, 9.91]], "Te": [[3.54, 6.13, 13.9], [1.72, 8.73, 9.32], [13.69, 4.03, 1.15], [2.93, 7.07, 6.17], [9.07, 10.14, 6.9], [3.81, 12.33, 9.2], [3.66, 4.45, 9.7], [5.18, 2.54, 13.24], [7.7, 13.73, 8.61], [1.77, 1.18, 10.74], [1.59, 1.22, 2.42], [13.91, 12.56, 9.81], [14.01, 10.32, 1.86], [12.37, 2.09, 11.51], [13.2, 4.84, 5.33], [10.25, 8.36, 3.86], [9.57, 0.66, 2.12], [11.13, 4.43, 8.51], [12.98, 14.1, 0.71], [5.31, 11.54, 5.18], [13.57, 8.48, 5.22], [7.39, 6.12, 1.06], [11.78, 12.1, 4.09], [13.07, 0.95, 6.45], [1.8, 3.05, 5.52], [7.23, 4.49, 7.76], [5.58, 8.32, 8.55], [10.68, 4.29, 2.75], [9.59, 1.76, 5.81], [3.46, 8.57, 2.43]]}}, "density": {"method": "The volume that VASP's r²SCAN+rVV10 gave after the learned potential's quench.", "known_error": "It was about 4% under the measured density in 32 chalcogenide glasses and films.", "g_per_cm3": 5.82}, "thermal_conductivity": {"method": "Calculated by the harmonic theory of Allen and Feldman, in r²SCAN+rVV10 without spin, by our plane-wave PAW DFT code. That relaxed the cell's atoms again at its volume, to 0.003 eV/Å, and found its force constants by perturbation theory, at 300 eV and Γ. They were interpolated to 4×4×4 wavevectors. The long-ranged forces of the Born charges are left out in this cell, where the filled and empty levels at that k-point, which may be a defect's, lie within 0.5 eV, and the levels there are smeared by 0.05 eV. A mode's diffusivity sums its couplings to the others by the heat flux, and we gave that sum's delta function a Gaussian's standard deviation of 0.37 meV, which is four spacings of the lower half of the modes. The modes have Bose–Einstein statistics, and the structure is frozen at every temperature. Anharmonicity, the long free paths of sound waves, any electrons' heat and a film's interfaces are left out.", "known_error": "It usually reads low, and it failed its check on changes. For about 35 chalcogenide glasses and films at room temperature, it gave a median of about 0.75 of the measured value, and 0.6 to 1.15 for eight in ten. Most bulk selenides read about 0.7, as did Ge₂Sb₂Te₅, the best-measured film, while one laboratory's films and two Te-rich glasses mostly read high. It followed the changes among bulk Ge–Ga–Se glasses, but among like tellurides it did worse than assuming none. Other temperatures are unchecked, and many such glasses soften or crystallise below 600 K.", "at_300_k_w_per_m_k": 0.2, "along_x_y_and_z_at_300_k_w_per_m_k": [0.199, 0.21, 0.192], "by_temperature_w_per_m_k": {"100 K": 0.184, "150 K": 0.194, "200 K": 0.197, "250 K": 0.199, "300 K": 0.2, "400 K": 0.201, "500 K": 0.202, "600 K": 0.202}}, "run_times": ["r²SCAN+rVV10 relaxation, perturbation theory and Allen–Feldman sums in our DFT code (97 atoms): 1,055 s on 16 vCPUs (AMD EPYC)."]}